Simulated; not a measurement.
{"formula": "Ta3Mo2Ir", "space_group": "P4/mmm", "property": "Bader charges", "method": {"name": "r²SCAN, with Bader's analysis of the density", "program": "our DFT code", "known_error": "In our tests on over 100 crystals, our DFT code's and VASP's mean charges of an element differed by 0.01 e in the median, and by about 0.3 e at most, in perchlorates, where our DFT code's match a calculation with all the electrons."}, "notes": ["Sites are numbered by element in the order of the structure's list, and are given only where an element's atoms differ by 0.05 e or more.", "A Bader charge is not an oxidation state: in a salt it's usually smaller, and in an alloy it also counts how the atoms share the space.", "Our own script averages the atoms' charges, and gives any maximum of the density on a bond between two like atoms of a non-metal or metalloid to those atoms.", "Electrons between the atoms, as in an electride, count as an atom's unless the density has a maximum there.", "The values leave out spin–orbit coupling."], "structure": {"cell": {"a": 3.222, "c": 9.535}, "sites": [["Ta", "1a", 0, 0, 0], ["Ta", "2g", 0, 0, 0.3311], ["Mo", "2h", 0.5, 0.5, 0.1708], ["Ir", "1d", 0.5, 0.5, 0.5]], "relaxed_in": "r²SCAN", "starting_structure": "a calculated one from the Alexandria database"}, "values": {"mean_charges_e": {"Ta": 0.89, "Mo": -0.55, "Ir": -1.57}, "charges_of_unlike_sites_e": {"Ta1": 0.65, "Ta2": 1.01}, "mean_basin_volumes_Å3": {"Ta": 14.5, "Mo": 17.4, "Ir": 20.6}}, "ground_state": {"method": "r²SCAN", "program": "our DFT code", "energy_above_hull_meV_per_atom": 60, "magnetic_order": "none"}, "notes_on_the_results": {"notes": ["The remaining notes are on the crystal's structure and ground state.", "The crystal lies 60 meV per atom above another structure of this formula, one built by analogy with a form of Ta₃Mo₂Al, in space group Cmmm."]}, "run_times": {"this_property": ["Our DFT code, r²SCAN single point with Bader charges (6 atoms, 864 k-points): 37 s on 4 vCPUs (Intel Xeon)."]}}